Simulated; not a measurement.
{"step": "NiO(CH2CHCH2)* → Ni(CH2CHCH2)* + O*", "face": "Ni(111)", "about": "Part of a network of reactions for the thermal atomic layer deposition of Ni on itself. The slab was cut from the crystal at rev-vdW-DF2's lattice (a = 3.497 Å), and is 6.1 Å thick, with its lowest 50% of atoms held. It's a magnet in rev-vdW-DF2, with up to 0.7 μB on an atom, and the learned potentials that proposed its structures take no spin. In rev-vdW-DF2's tests of this slab with Cl, CO and an adatom, a finer k-mesh than the energies' moved an energy of adsorption by up to 0.01 eV (0.8%), a wider cell (where the site was the same) by 0.007 eV (0.4%), and more held layers by 0.01 eV (0.6%), where the percentages are of those energies' mean size. r²SCAN+rVV10 makes the clean slab a stronger magnet than rev-vdW-DF2 does (0.81 μB an atom against 0.65), and can stand apart on it: counted from CH₄ and H₂, it puts a C atom 0.48 eV higher, against at most 0.13 on the pure metals without spin.", "method": "Plane-wave PAW DFT in our DFT code. rev-vdW-DF2 made the structures and vibrations, from starts that learned potentials proposed, and r²SCAN+rVV10, optB88-vdW and RPBE are single points on those structures. optB88-vdW is close kin to rev-vdW-DF2, so their agreement shows little, and RPBE has no dispersion, so it binds large fragments too weakly. A star marks what is adsorbed. Each fragment is alone in its cell on a clean face, where a film that grows is crowded and rough. Energies are electronic, with no zero-point energy unless they say so. The slab is Ni64, with its lowest 32 atoms held, in a cell of 0.85 nm² by 22.5 Å, with a dipole correction. Its k-mesh is 2×2 shifted for structures and 3×3 shifted for energies, which are extrapolated from a Gaussian smearing of 0.2 eV. Each energy had a search for lower electronic states. rev-vdW-DF2's also tested for a magnet, and the other methods have spin only where it found one. Wavenumbers are with the slab held still, so by the reduced mass the stretch of a bond to one of its atoms is too low, by up to about half where that atom is much the lighter. Reactants and products are each at their lowest found, and apart, from runs that aren't among those timed here. Atoms count as bonded within 1.22 times the sum of their covalent radii plus 0.1 Å, and hollows of different stacking aren't told apart.", "search": "The learned potential PET-MAD began 18 scans and 40 guesses with the bonds half made, and refined the lowest, which it also tried at 24 other places. Another learned potential climbed from 32 copies of the lowest tops. DFT tried 3 of the lowest paths, and a lower one may exist. Moves between sites and conformers are taken to be faster than the step. One calculator jumped between all these structures, which is the likely cause of any warning on its trajectory's energy.", "known_errors": ["Against 15 barriers of small molecules on Ru, Rh, Ir and NiAl, derived from measurements (three are those of functionals that match molecular beams, one of them RPBE), the mean absolute error was 0.41 eV (46% of the mean size) in rev-vdW-DF2, 0.50 (55%) in r²SCAN+rVV10, 0.35 (39%) in optB88-vdW and 0.16 (18%) in RPBE. On average rev-vdW-DF2 put the 7 from the gas 0.56 eV (77%) too low, the 5 splittings on the surface 0.29 eV (31%) too low and the 3 recombinations 0.28 eV (22%) too high. In rev-vdW-DF2, 29 differences between them of over 0.2 eV (0.87 on average) were 58% off, and 86% had the right sign. So rev-vdW-DF2 missed our pass mark (0.2 eV and 25%, with differences under 50% off and 85% right in sign). RPBE met it. Trends between faces are barely tested. No measured case had a halogen, a precursor or a large ligand, or was on Mo or a silicide.", "In all 26 whole reactions that were checked against tabulated enthalpies (of metal halides, carbonyls and RuO₄), all four methods put the way from the gaseous precursor to the film too far uphill, by a mean 1.6 to 1.9 eV a molecule (47% to 57% of the mean size). Their spread doesn't show this error, and how it's shared among the steps is unknown.", "A random 162 steps were searched again on PET-MAD alone, about three times as hard and from another seed. In rev-vdW-DF2 its top was over 0.1 eV lower (about 14% of a typical barrier) in 24, and that much higher in 11. Only 10 of the lower ones were converged saddles that lead to the products, and those were at most 0.5 eV lower.", "As a test of the program alone, VASP made r²SCAN+rVV10 single points on the same structures for 1099 steps of smaller fragments without spin. Its barriers differed from our DFT code's by a mean 0.004 eV (0.6% of their mean size), and by at most 0.03."], "outcome": "The top is a saddle that was converged on DFT's forces, with a negative curvature along its mode. DFT relaxations from its two sides gave the structures before and after it. Those could stop at 0.05 eV/Å, so either may be a shelf and no true minimum.", "top_above_the_reactants_eV": {"rev-vdW-DF2": 0.4, "r²SCAN+rVV10": 0.52, "optB88-vdW": 0.38, "RPBE": 0.41, "range": "0.14 eV, 33% of their mean size (0.14 eV without RPBE)"}, "reaction_energy_eV": {"rev-vdW-DF2": 0.22, "r²SCAN+rVV10": 0.45, "optB88-vdW": 0.12, "RPBE": -0.28, "range": "0.73 eV, 273% of their mean size (0.33 eV without RPBE)", "signs": "differ, but only by RPBE's"}, "rates": {"about": "By transition-state theory, at kT/h over the highest in free energy of the top and the two sides, with no tunnelling, diffusion or count of equivalent paths. Where two fragments meet, a constant is per site, and is to be multiplied by both coverages. The adsorbate's atoms vibrate harmonically on a rigid slab, with imaginary modes and those under 50 cm⁻¹ raised to that, which understates the entropy of what is loosely bound.", "°C": [200, 300, 400], "forward": {"rev-vdW-DF2_zero_point_change_to_the_top_eV": -0.03, "rev-vdW-DF2_prefactor_over_the_top_at_300_°C_per_s": "4.5e+12", "log10_rate_constant_per_s": {"rev-vdW-DF2": [8.6, 9.4, 9.9], "r²SCAN+rVV10": [7.4, 8.4, 9.0], "optB88-vdW": [8.9, 9.6, 10.1], "RPBE": [8.6, 9.3, 9.8], "range": [1.5, 1.2, 1.1], "range_without_RPBE": [1.5, 1.2, 1.1]}}, "backward": {"rev-vdW-DF2_zero_point_change_to_the_top_eV": -0.09, "rev-vdW-DF2_prefactor_over_the_top_at_300_°C_per_s": "2.8e+11", "log10_rate_constant_per_s": {"rev-vdW-DF2": [10.4, 10.6, 10.7], "r²SCAN+rVV10": [11.6, 11.6, 11.6], "optB88-vdW": [9.6, 9.9, 10.2], "RPBE": [5.1, 6.2, 7.0], "range": [6.5, 5.4, 4.6], "range_without_RPBE": [2.0, 1.7, 1.4]}}}, "in_rev-vdW-DF2": {"apart": {"NiO(CH2CHCH2)*": "Ni to 3 Ni; C to 3 Ni; H to 1 Ni; O to 3 Ni", "Ni(CH2CHCH2)*": "Ni to 3 Ni", "O*": "O to 3 Ni"}, "along_the_path": {"before": {"eV_against_the_top_on_the_structures_mesh": -0.15, "parting_Ni1–O10_Å": 1.96, "bonded": "Ni to 3 Ni; C to 1 Ni; C to 3 Ni; O to 3 Ni"}, "top": {"eV_against_the_top_on_the_structures_mesh": 0.0, "parting_Ni1–O10_Å": 2.66, "bonded": "Ni to 3 Ni; C to 1 Ni; C to 3 Ni; O to 3 Ni"}, "after": {"eV_against_the_top_on_the_structures_mesh": -0.01, "parting_Ni1–O10_Å": 3.0, "bonded": "Ni to 4 Ni; C to 1 Ni; C to 3 Ni; O to 3 Ni"}}, "at_the_top": {"bonds_to_the_slab_Å": {"Ni1–Ni(s)": [2.28, 2.3, 2.43], "C5–Ni(s)": [2.04], "C7–Ni(s)": [2.13, 2.17, 2.3], "O10–Ni(s)": [1.84, 1.85, 1.86]}, "own_bonds_Å": {"Ni1–C2": 1.9, "C2–C5": 1.45, "C5–C7": 1.45}, "bader_charge_e": -0.94, "bader_charges_e": {"Ni1": 0.27, "C2": -0.16, "C5": -0.08, "C7": -0.26, "O10": -0.89}, "work_function_eV": {"clean": 5.33, "with_it": 4.46}, "d_band_centre_of_the_bonded_atoms_when_clean_eV": -1.46, "moment_of_the_cell_μB": {"clean": 41.45, "with_it": 40.85}, "largest_move_of_a_slab_atom_Å": 0.23, "wavenumbers_cm-1": "64 84 113 135 181 199 270 340 378 382 424 474 484 566 650 787 888 926 982 989 1148 1166 1281 1361 1388 2704 2837 2864 2973 3012", "structure_Å": "Ni1 0.00 0.00 1.81; C2 1.34 -0.79 2.91; H3 1.61 0.05 3.58; H4 0.64 -1.51 3.37; C5 2.48 -1.41 2.26; H6 3.47 -0.98 2.45; C7 2.45 -2.77 1.77; H8 3.38 -3.36 1.98; H9 1.56 -3.36 2.08; O10 -2.59 0.18 1.21; Ni(s) -0.17 -1.32 -0.04; Ni(s) -1.39 0.92 0.04; Ni(s) 1.10 0.91 0.00; Ni(s) 2.29 -1.25 0.23; Ni(s) 1.07 -3.42 0.04; Ni(s) 3.55 -3.40 0.06; Ni(s) -2.64 -1.30 0.10; Ni(s) -3.90 0.90 0.10"}}, "doubts": ["Some of these results are doubtful; see the notes after them."], "notes_on_the_results": {"doubts": ["On a rigid slab the saddle has no imaginary mode, so its lowest one is left out of the rates."]}, "run_times": ["a search for a fragment's poses with the learned potential PET-MAD (74 atoms): 564 s on 16 vCPUs (AMD EPYC).", "a search for a step's saddles with the learned potential PET-MAD (74 atoms): 692 s on 16 vCPUs (AMD EPYC).", "rev-vdW-DF2 search for a saddle and its ends in our DFT code, with the learned potential PET-MAD choosing the steps (74 atoms): 2,129 s on 16 vCPUs (Intel Xeon).", "rev-vdW-DF2 relaxation of a slab in our DFT code (64 atoms): 78 s on 16 vCPUs (AMD EPYC).", "rev-vdW-DF2 single point on a slab in our DFT code, with a search for lower electronic states, 3 runs (64 to 74 atoms): 145 to 168 s each on 16 vCPUs (AMD EPYC, Intel Xeon).", "r²SCAN+rVV10 single point on a slab in our DFT code, with a search for lower electronic states, 2 runs (64 to 74 atoms): 550 to 854 s each on 16 vCPUs (Intel Xeon).", "optB88-vdW single point on a slab in our DFT code, with a search for lower electronic states, 2 runs (64 to 74 atoms): 158 to 200 s each on 16 vCPUs (AMD EPYC).", "RPBE single point on a slab in our DFT code, with a search for lower electronic states, 2 runs (64 to 74 atoms): 104 to 316 s each on 16 vCPUs (AMD EPYC, Intel Xeon).", "searches for saddles and their ends with a learned potential, and not DFT (74 atoms): 21 s on one shared H100.", "rev-vdW-DF2 force constants of an adsorbate by finite differences in our DFT code, 2 runs (74 atoms): 609 to 1,045 s each on 16 vCPUs (AMD EPYC, Intel Xeon)."]}